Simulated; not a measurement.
{"step": "SiH2I2* → SiH2I* + I*", "covered_by": "iPr-amd*, 2 in the cell, or 1.3 a nm²", "abbreviations": {"iPr-amd": "N,N'-diisopropylacetamidinate, C8H17N2"}, "face": "CoSi₂(111)", "about": "Part of a network of reactions for the thermal atomic layer deposition of CoSi2 on itself. The slab was cut from the crystal at rev-vdW-DF2's lattice (a = 5.349 Å), and is 10.7 Å thick, with its lowest 50% of atoms held and Si outermost. In rev-vdW-DF2 it had the lowest surface energy of 18 endings of 9 low-index faces that aren't polar, each in its smallest cell, at chemical potentials midway between those of the film's equilibria with its two neighbouring solids. In rev-vdW-DF2's tests of this slab with Cl, CO and an adatom, a finer k-mesh than the energies' moved an energy of adsorption by up to 0.02 eV (1.6%), a wider cell (where the site was the same) by 0.01 eV (1.2%), and more held layers by 0.09 eV (7.5%), where the percentages are of those energies' mean size.", "method": "Plane-wave PAW DFT in our DFT code. rev-vdW-DF2 made the structures and vibrations, from starts that learned potentials proposed, and r²SCAN+rVV10, optB88-vdW and RPBE are single points on those structures. optB88-vdW is close kin to rev-vdW-DF2, so their agreement shows little. RPBE has no dispersion, so it binds large fragments too weakly, to the slab and to each other. A star marks what is adsorbed. Energies are electronic, with no zero-point energy unless they say so. PET-MAD ran with D3 dispersion. The slab is Co48Si96, with its lowest 72 atoms held, in a cell of 1.49 nm² by 30 Å, with a dipole correction. Its k-mesh is 2×2 shifted for structures and 3×3 shifted for energies, which are extrapolated from a Gaussian smearing of 0.2 eV. Each energy had a search for lower electronic states. rev-vdW-DF2's also tested for a magnet, and the other methods have spin only where it found one. In a bond or a structure the slab's atoms are marked (s) and the layer's (l), and z is from the slab's highest atom under the layer alone. Atoms count as bonded within 1.22 times the sum of their covalent radii plus 0.1 Å, and hollows of different stacking aren't told apart. Wavenumbers are with the slab held still, so by the reduced mass the stretch of a bond to one of its atoms is too low, by up to about half where that atom is much the lighter. The layer is held still too, so the stretch of a heavy atom's bond to one of its light atoms can be several times too low. The layer's copies are spectators, and whatever the equation names is added to them. Every structure has that same count, which stay whole on the slab but are arranged anew, and its energy is taken against the layer alone, as its own search arranged it, which needn't be the lowest way. What is added can squeeze the spectators into the rest of a small cell, which can cost more than on a wide face at this coverage. Only a metal atom that is added, bare or in a complex, may bond to spectators, and not if one of its ligands is their like. Any other bond to one counts as another species, and so as another step. Whether such a layer would form, or last at a process's temperature, isn't tested here. Each reactant and product is at its lowest found, in a cell of its own with the whole layer. But SiH2I2* was sought by landing the free molecule, so a lower form may lie behind a barrier. A path may pass through such a form, and the values still count from the given one.", "the_layer_alone_in_rev-vdW-DF2": {"copies_by_their_bonds": {"N to 1 Co; N to 1 Si": 2}}, "search": "The learned potential PET-MAD began 18 scans and 40 guesses with the bonds half made, tried tops in 112 further arrangements of the spectators, and refined the lowest. DFT tried 2 of its lowest paths, and a lower one may exist. Moves between sites, of the spectators too, are taken to be faster than the step.", "known_errors": ["Against 15 barriers of small molecules on Ru, Rh, Ir and NiAl, derived from measurements (three are those of functionals that match molecular beams, one of them RPBE), the mean absolute error was 0.41 eV (46% of the mean size) in rev-vdW-DF2, 0.50 (55%) in r²SCAN+rVV10, 0.35 (39%) in optB88-vdW and 0.16 (18%) in RPBE. On average rev-vdW-DF2 put the 7 from the gas 0.56 eV (77%) too low, the 5 splittings on the surface 0.29 eV (31%) too low and the 3 recombinations 0.28 eV (22%) too high. In rev-vdW-DF2, 29 differences between them of over 0.2 eV (0.87 on average) were 58% off, and 86% had the right sign. So rev-vdW-DF2 missed our pass mark (0.2 eV and 25%, with differences under 50% off and 85% right in sign). RPBE met it. Trends between faces are barely tested. No measured case had a halogen, a precursor or a large ligand, or was on Mo or a silicide.", "That check is of clean faces. Among spectators only two values were checked, water's binding among O on Ru and CO's barrier to burning among O on Rh (with 0.44 of a layer, against the measured 0.5), and the mean absolute error was 0.18 eV (20% of the mean size) in rev-vdW-DF2, 0.33 (37%) in r²SCAN+rVV10, 0.18 (21%) in optB88-vdW and 0.27 (30%) in RPBE. These are too few for a pass.", "A lower arrangement may exist. A fragment that is no step's reactant has seldom had such a start.", "Of 161 random states and tops on covered faces, a search twice as long from another seed found one lower by over 0.1 eV for 29 (18%), by 1.12 eV at most, and only a higher one for 25. It found one for 1 of the 2 that had none.", "In 14 random cases with no spin in the narrower cells, VASP's r²SCAN+rVV10 gave the saddles' heights over their two ends within 0.008 eV of this program's on average (1.0% of their mean size), and 0.04 eV at worst."], "outcome": "The top is a saddle that was converged on DFT's forces, with a negative curvature along its mode. DFT relaxations from its two sides gave the structures before and after it. Those could stop at 0.05 eV/Å, so either may be a shelf and no true minimum.", "top_above_the_reactants_eV": {"covered": {"rev-vdW-DF2": 0.34, "r²SCAN+rVV10": 0.22, "optB88-vdW": 0.48, "RPBE": 1.45, "range": "1.23 eV, 198% of their mean size (0.26 eV without RPBE)"}, "clean": {"rev-vdW-DF2": 0.34, "r²SCAN+rVV10": 0.24, "optB88-vdW": 0.46, "RPBE": 0.57}}, "top_above_the_free_molecule_eV": {"covered": {"rev-vdW-DF2": -0.2, "r²SCAN+rVV10": -0.31, "optB88-vdW": -0.22, "RPBE": 1.83, "range": "2.14 eV, 334% of their mean size (0.11 eV without RPBE)", "signs": "differ, but only by RPBE's"}, "clean": {"rev-vdW-DF2": -0.19, "r²SCAN+rVV10": -0.29, "optB88-vdW": -0.17, "RPBE": 0.8}}, "top_above_the_products_eV": {"covered": {"rev-vdW-DF2": 1.69, "r²SCAN+rVV10": 2.0, "optB88-vdW": 1.63, "RPBE": 1.64, "range": "0.37 eV, 21% of their mean size (0.37 eV without RPBE)"}, "clean": {"rev-vdW-DF2": 1.67, "r²SCAN+rVV10": 1.81, "optB88-vdW": 1.61, "RPBE": 1.6}}, "reaction_energy_eV": {"covered": {"rev-vdW-DF2": -1.35, "r²SCAN+rVV10": -1.78, "optB88-vdW": -1.15, "RPBE": -0.19, "range": "1.59 eV, 142% of their mean size (0.63 eV without RPBE)", "signs": "agree"}, "clean": {"rev-vdW-DF2": -1.33, "r²SCAN+rVV10": -1.57, "optB88-vdW": -1.15, "RPBE": -1.03}}, "rise_of_the_top_from_the_clean_face_eV": {"rev-vdW-DF2": -0.01, "r²SCAN+rVV10": -0.02, "optB88-vdW": -0.05, "RPBE": 1.03, "range": "1.08 eV, 389% of their mean size (0.04 eV without RPBE)", "signs": "differ, but only by RPBE's"}, "rates": {"about": "By transition-state theory, at kT/h over the highest in free energy of the top and the two sides, with no tunnelling, diffusion or count of equivalent paths. Where two fragments meet, a constant is per site, and is to be multiplied by both coverages. The adsorbate's atoms vibrate harmonically on a rigid slab, with imaginary modes and those under 50 cm⁻¹ raised to that, which understates the entropy of what is loosely bound. They leave out the layer's own vibrations and the entropy of its arrangements.", "°C": [200, 300, 400], "forward": {"rev-vdW-DF2_zero_point_change_to_the_top_eV": -0.03, "rev-vdW-DF2_prefactor_over_the_top_at_300_°C_per_s": "7.5e+11", "log10_rate_constant_per_s": {"rev-vdW-DF2": [8.6, 9.1, 9.6], "r²SCAN+rVV10": [9.8, 10.2, 10.5], "optB88-vdW": [7.1, 7.9, 8.5], "RPBE": [-3.3, -0.6, 1.2], "range": [13.1, 10.8, 9.3], "range_without_RPBE": [2.7, 2.3, 2.0]}}, "backward": {"rev-vdW-DF2_zero_point_change_to_the_top_eV": -0.03, "rev-vdW-DF2_prefactor_over_the_top_at_300_°C_per_s": "2.7e+12", "log10_rate_constant_per_s": {"rev-vdW-DF2": [-5.3, -2.2, 0.0], "r²SCAN+rVV10": [-8.6, -4.9, -2.3], "optB88-vdW": [-4.6, -1.6, 0.5], "RPBE": [-4.8, -1.8, 0.3], "range": [4.0, 3.3, 2.8], "range_without_RPBE": [4.0, 3.3, 2.8]}}, "from_the_gas": {"about": "Of an ideal gas that is trapped at every collision, and then either leaves or takes this step, on 15 sites a nm². It assumes a free way to where the path begins, which may be a ready hole in the layer, so the real chance may be orders of magnitude lower.", "collisions_per_site_and_s_at_10_Pa": [4800.0, 4400.0, 4000.0], "log10_chance_per_collision_if_the_way_in_is_free": {"rev-vdW-DF2": [-3.0, -3.2, -3.3], "r²SCAN+rVV10": [-1.8, -2.2, -2.5], "optB88-vdW": [-2.8, -3.0, -3.2], "RPBE": [-24.6, -21.0, -18.5], "range": [22.8, 18.8, 16.0], "range_without_RPBE": [1.2, 1.0, 0.8]}}}, "in_rev-vdW-DF2": {"apart": {"SiH2I2*": "no bond to the slab", "I*": "I to 1 Co and 1 Si", "SiH2I*": "Si to 1 Co and 2 Si"}, "along_the_path": {"before": {"eV_against_the_top_on_the_structures_mesh": -0.27, "parting_Si2–I5_Å": 2.47, "bonded": "it lies clear of the slab"}, "top": {"eV_against_the_top_on_the_structures_mesh": 0.0, "parting_Si2–I5_Å": 2.78, "bonded": "Si to 1 Si; I to 1 Si"}, "after": {"eV_against_the_top_on_the_structures_mesh": -0.44, "parting_Si2–I5_Å": 3.83, "bonded": "Si to 1 Si; I to 1 Co and 1 Si"}}, "at_the_top": {"bonds_to_the_slab_Å": {"Si2–Si(s)": [2.46], "I5–Si(s)": [2.92]}, "own_bonds_Å": {"I1–Si2": 2.64, "Si2–H3": 1.49, "Si2–H4": 1.52, "Si2–I5": 2.78}, "bader_charge_e": -0.45, "bader_charges_e": {"I1": -0.53, "Si2": 1.69, "H3": -0.61, "H4": -0.57, "I5": -0.43}, "work_function_eV": {"the_layer_alone": 3.42, "with_it": 3.94}, "wavenumbers_cm-1": "13i 31 43 54 56 90 144 189 230 661 689 706 787 1767 2096", "to_the_nearest_spectators_Å": ["I5–H(l) 2.70", "I1–H(l) 2.78"], "structure_Å": "I1 0.00 0.00 4.03; Si2 -1.48 0.74 1.97; H3 -2.76 0.31 2.62; H4 -0.32 1.56 1.41; I5 -2.34 3.23 2.87; Si(s) -1.69 -0.60 -0.08; Si(s) -1.77 3.30 0.01; H(l) -2.42 5.93 2.81; H(l) -2.29 -1.55 3.81"}}, "notes": ["Some of the clean face's values are from a cell of another width.", "The two faces' tops are bound in unlike ways, so their difference includes a change of path.", "In RPBE the reactant lies above the free molecule at this structure, so barriers and rates from that state mean little there."], "run_times": ["a search for a fragment's layers with the learned potential PET-MAD (279 atoms): 5,493 s on 16 vCPUs (AMD EPYC).", "anneals by molecular dynamics, and relaxations with a learned potential, and not DFT (198 atoms): 154 s on one shared H100.", "relaxations with a learned potential, and not DFT (198 atoms): 2 s on one shared H100.", "rev-vdW-DF2 relaxation of a slab in our DFT code, 4 runs (198 atoms): 214 to 551 s each on 16 vCPUs (AMD EPYC).", "rev-vdW-DF2 single point on a slab in our DFT code, with a search for lower electronic states, 3 runs (198 atoms): 85 to 1,160 s each on 16 vCPUs (AMD EPYC).", "a search for a fragment's poses with the learned potential PET-MAD (149 atoms): 952 s on 16 vCPUs (AMD EPYC).", "a search for a step's saddles with the learned potential PET-MAD, 2 runs (149 to 203 atoms): 2,998 to 6,442 s each on 16 vCPUs (Intel Xeon).", "a search for a fragment's poses among spectators with the learned potential PET-MAD (203 atoms): 1,094 s on 16 vCPUs (AMD EPYC).", "rev-vdW-DF2 search for a saddle and its ends in our DFT code, with the learned potential PET-MAD choosing the steps (203 atoms): 1,413 s on 16 vCPUs (AMD EPYC).", "r²SCAN+rVV10 single point on a slab in our DFT code, with a search for lower electronic states (198 atoms): 479 s on 16 vCPUs (Intel Xeon).", "optB88-vdW single point on a slab in our DFT code, with a search for lower electronic states (198 atoms): 148 s on 16 vCPUs (AMD EPYC).", "RPBE single point on a slab in our DFT code, with a search for lower electronic states (198 atoms): 284 s on 16 vCPUs (Intel Xeon).", "rev-vdW-DF2 single point on a slab in our DFT code, with a search for lower electronic states (203 atoms): 352 s on 32 vCPUs (AMD EPYC).", "r²SCAN+rVV10 single point on a slab in our DFT code, with a search for lower electronic states (203 atoms): 212 s on 32 vCPUs (AMD EPYC).", "optB88-vdW single point on a slab in our DFT code, with a search for lower electronic states (203 atoms): 80 s on 32 vCPUs (AMD EPYC).", "RPBE single point on a slab in our DFT code, with a search for lower electronic states (203 atoms): 49 s on 32 vCPUs (AMD EPYC).", "rev-vdW-DF2 force constants of an adsorbate by finite differences in our DFT code (203 atoms): 790 s on 16 vCPUs (AMD EPYC)."]}